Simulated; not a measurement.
{"film": "amorphous Ga–Zn oxide (Ga:Zn = 1:2)", "defect": "an oxygen vacancy", "method": "Plane-wave PAW DFT in VASP 6.6.1, with the potentials In_d, Ga_d_GW, Zn, O and H, at 450 eV, in a periodic amorphous cell of about 72 metal atoms, made self-consistent at the one k-point (¼, ¼, ¼). Each run begins with a rough one in PBEsol, which in a charged cell gives a BRMIX warning, as it starts from neutral atoms. Every run is a single point at a structure that r²SCAN relaxed in our DFT code, in a cell that a learned potential had quenched. A defect's structure is a minimum from a search about one site. It needn't be the lowest there, nor its charge the stable one. The cell has one defect for about 100 O, and a uniform background cancels any charge. Its O are matched to the perfect film's by the least movement, which also names any vacant site, and a distance from the defect is from the nearest of that site and its H. r²SCAN and LAK are meta-GGAs, and HSE06 is a screened hybrid. A shift is a core electron's binding energy, as XPS sees it, less its element's mean in the perfect cell. An initial-state shift has no hole, and is that of the depth of r²SCAN's 1s level, for the metals too. A shift with the hole comes from the cost in total energy of taking an electron from one atom's O 1s, In 3d, Ga 2p or Zn 2p shell and out of the cell, while the valence electrons relax, without spin, and the atoms and the other core electrons are held. That cost less the 1s level's depth is set against its mean over eight O, or two atoms of that metal, drawn at random from the perfect cell, and the difference is added to the initial-state shift. A defect's cell is aligned with the perfect one on the levels of the half of the atoms that lie furthest from the defect. The atoms described are any hydroxyl's O, the nearest metal to any H on metal and, where electrons are trapped, the nearby metal or pair of metals whose spheres gain most s electrons in r²SCAN. Beside an H, those must also match the metals that hold the electrons in our DFT code. If that leaves no O or no metal, the most changed one is added, which is that within 4 Å whose 1s level the defect moves most, up or down. In, Ga and Zn count as bonded to O within 2.65, 2.35 and 2.5 Å, and to H within 2.45, 2.2 and 2.25, and H to O within 1.3.", "film's_making": "The film is modelled by 7 cubic, periodic and stoichiometric cells of 156 atoms, with no surface and no hydrogen of their own. A learned potential cooled each from a melt, at 30 K/ps from 1,900 to 700 K, at no pressure. Most compositions were cooled more slowly, but those like this one then tend to crystallise. 1 more of this film's cells was dropped for beginning to crystallise. r²SCAN relaxed the cells to zero pressure, though a cube keeps a shear stress of about 1 GPa, and aged them: it put a vacancy (neutral, and +2) or a proton at each O, or a hydride beside each metal atom, relaxed, undid that and relaxed again, and kept any form that was over 0.04 eV lower with no O–O or metal–metal bond. A wider search can still find lower ones. A sputtered or ALD film isn't made so, and its structure may differ.", "known_errors": "An initial-state shift can have the wrong sign beside a defect: in our first 450 or so defects, r²SCAN's hole added 0.4 to 1.0 eV at a hydroxyl, and took 0.3 to 1.0 eV from a metal with trapped electrons, 0.2 ± 0.1 from a hydride's metal and 0.1 ± 0.2 from an O beside a vacancy. Beside a charged defect that was alone, with no free carriers, the shifts would be roughly 0.2 eV higher for each positive charge and lower for each negative one, which can be 100% of them, and that isn't added. The few drawn atoms leave the zero of the shifts with a hole unsure by about 0.04 eV, or 8% of a shift of 0.5 eV. In five defects' cells, a cutoff of 600 eV or four k-points moved r²SCAN's shifts by at most 0.01 eV, or 2% of their mean size. Between gases, such shifts were within about 5% of those of PySCF with all electrons, though each metal had only two or three gases. No larger cell was tried, and no second code has repeated a film.", "lab_check": "Against hydroxyls' measured O 1s shifts in eight crystalline hydroxides and oxyhydroxides, r²SCAN's were 14% (0.16 eV) off on average, mostly too small, which passes our bar of 25%. LAK's and HSE06's were 12% off. In amorphous InGaZnO₄, ZnGa₂O₄ and ZnAl₂O₄, seven separations of O 1s from a metal's line, less the same in that metal's own oxide, were 92% (0.23 eV) off in r²SCAN, which misses that bar, though the sources themselves scatter by 0.1 to 0.3 eV. The shifts of metal–metal bonds in GaSe and InSe had the right sign and were 33% too small, but are too few for a test. No shift at a vacancy or a hydride was checked.", "series": "XPS shifts: oxygen vacancies in amorphous Ga–Zn oxide (Ga:Zn = 1:2)", "cell": {"name": "cell 1, site 117", "atoms_with_no_defect": "Ga24 Zn48 O84", "side_Å": 12.56, "film's_density_g/cm³": 5.14}, "charge": "+2", "metals_about_the_vacant_site_in_the_perfect_film": "Ga2Zn2", "atoms_within_4_Å_of_the_defect_or_described_below,_by_their_numbers_in_this_cell,_xyz_in_Å": "the vacant site: 0.00 0.00 0.00; O 122: 0.71 0.22 -1.70; Zn 59: 0.84 1.80 -0.75; O 131: 1.66 -1.77 0.42; Ga 15: 1.95 -0.98 -1.24; O 103: -0.99 -2.19 -0.92; Ga 12: -0.04 -2.53 0.58; Ga 3: -0.88 -0.12 2.49; Zn 30: -2.19 -0.79 -1.42; O 93: -2.09 0.91 1.58; O 128: -0.99 2.54 -0.79; O 114: -0.93 -1.86 1.99; O 146: 0.76 0.58 2.86; Zn 32: -1.48 2.62 1.11; Zn 33: -0.13 0.06 -3.46; O 133: -1.95 0.47 -2.90; O 86: 2.06 2.96 -0.05; O 116: 3.63 -0.19 -1.10; Zn 67: -2.57 2.30 -1.91", "atoms": [{"line": "O 1s of atom 86", "is": "the most changed O within 4 Å", "neighbours_(and_how_many_O_each_metal_has)": "Zn at 1.82 Å (3 O), Zn at 1.93 Å (4 O), Zn at 1.95 Å (5 O)", "from_the_defect_Å": 3.61, "in_the_perfect_film": "Zn at 1.93 Å (4 O), Zn at 2.01 Å (4 O), Zn at 2.03 Å (4 O), Zn at 2.27 Å (4 O)", "moved_from_there_Å": 0.4, "initial-state_shift_in_r²SCAN_eV": -0.73, "of_which_the_change_from_the_perfect_film_eV": -0.38, "shift_with_the_hole_eV": {"r²SCAN": -0.94, "LAK": -0.95, "HSE06": -1.02}}, {"line": "Zn 2p of atom 59", "is": "the most changed metal within 4 Å", "neighbours": "O at 1.82, 1.84 and 1.97 Å; nearest metal Zn at 2.75 Å", "from_the_defect_Å": 2.13, "in_the_perfect_film": "O at 1.93, 1.93, 1.95 and 2.01 Å; nearest metal Zn at 2.75 Å", "moved_from_there_Å": 0.32, "initial-state_shift_in_r²SCAN_eV": 0.39, "of_which_the_change_from_the_perfect_film_eV": 0.43, "shift_with_the_hole_eV": {"r²SCAN": 0.13, "LAK": 0.07, "HSE06": 0.12}}], "other_atoms_within_4_Å": {"columns": "the atom (and its neighbours), its distance from the defect in Å, its initial-state shift in r²SCAN, and the change in that from the perfect film, in eV", "rows": ["O 122 (GaZn2, was GaZn3) 1.85 -0.15 0.14", "O 131 (Ga2Zn, was Ga2Zn2) 2.46 0.10 0.09", "Ga 15 (4 O, was 5 O) 2.51 -0.19 -0.34", "O 103 (GaZn2) 2.57 -0.44 0.07", "Ga 12 (4 O) 2.60 -0.36 -0.25", "Ga 3 (4 O) 2.65 -0.22 0.02", "Zn 30 (4 O) 2.72 0.00 0.14", "O 93 (GaZn2) 2.77 -0.55 -0.25", "O 128 (Zn4) 2.84 -0.06 -0.19", "O 114 (Ga2Zn) 2.88 -0.25 -0.23", "O 146 (Ga3) 3.01 0.09 0.00", "Zn 32 (4 O) 3.20 -0.53 -0.43", "Zn 33 (4 O) 3.46 0.05 -0.18", "O 133 (Zn4) 3.53 0.08 0.15", "O 116 (GaZn3) 3.79 0.35 0.18", "Zn 67 (5 O, was 4 O) 3.94 0.21 0.07"]}, "initial-state_shifts_in_r²SCAN_of_the_cell's_83_O": {"mean_change_from_the_perfect_film_of_the_10_within_4_Å_eV": -0.04, "greatest_eV": {"here": 0.88, "at_the_same_sites_in_the_perfect_film": 1.04}, "number_over_+0.8_eV": {"here": 2, "at_the_same_sites_in_the_perfect_film": 3}}, "rough_addition_to_the_shifts_beside_the_defect_if_it_were_alone,_with_no_background_or_free_carriers,_as_a_point_charge_in_the_film's_calculated_static_permittivity_eV": 0.5, "mean_seconds_for_one_hole_on_16_vCPUs,_with_the_last_two_starting_from_r²SCAN's_orbitals": {"the start in PBEsol": 210, "r²SCAN": 292, "LAK": 317, "HSE06": 2296}, "run_times": ["r²SCAN ground state, with core levels and field gradients, in VASP, 2 runs (155 to 156 atoms): 338 to 458 s each on 16 vCPUs (AMD EPYC, Intel Xeon).", "single points with a core hole in r²SCAN, then LAK, then HSE06, in VASP, 2 runs (155 atoms): 2,935 to 3,296 s each on 16 vCPUs (AMD EPYC).", "LAK ground state, with core levels and field gradients, in VASP (155 atoms): 584 s on 16 vCPUs (Intel Xeon).", "HSE06 ground state, with core levels and field gradients, in VASP (155 atoms): 2,313 s on 16 vCPUs (AMD EPYC)."]}